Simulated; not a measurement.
{"formula": "Ir4Zn2InSn", "space_group": "P4/mmm", "property": "Bader charges", "method": {"name": "r²SCAN, with Bader's analysis of the density", "program": "our DFT code", "known_error": "In our tests on over 100 crystals, our DFT code's and VASP's mean charges of an element differed by 0.01 e in the median, and by about 0.3 e at most, in perchlorates, where our DFT code's match a calculation with all the electrons."}, "notes": ["A Bader charge is not an oxidation state: in a salt it's usually smaller, and in an alloy it also counts how the atoms share the space.", "Our own script averages the atoms' charges, and gives any maximum of the density on a bond between two like atoms of a non-metal or metalloid to those atoms.", "Electrons between the atoms, as in an electride, count as an atom's unless the density has a maximum there.", "The values leave out spin–orbit coupling."], "structure": {"cell": {"a": 4.411, "c": 6.248}, "sites": [["Ir", "4i", 0, 0.5, 0.2463], ["Zn", "1a", 0, 0, 0], ["Zn", "1d", 0.5, 0.5, 0.5], ["In", "1b", 0, 0, 0.5], ["Sn", "1c", 0.5, 0.5, 0]], "relaxed_in": "r²SCAN", "starting_structure": "a calculated one from the Open Quantum Materials Database"}, "values": {"mean_charges_e": {"Ir": -0.84, "Zn": 0.65, "In": 0.95, "Sn": 1.1}, "mean_basin_volumes_Å3": {"Ir": 18.8, "Zn": 10.2, "In": 12.8, "Sn": 13.1}}, "ground_state": {"method": "r²SCAN", "program": "our DFT code", "energy_above_hull_meV_per_atom": 46, "magnetic_order": "none"}, "run_times": {"this_property": ["Our DFT code, r²SCAN single point with Bader charges (8 atoms, 720 k-points): 31 s on 4 vCPUs (AMD EPYC)."]}}